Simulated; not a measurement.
{"formula": "ScNbIr2Sb2", "space_group": "Pmn2_1", "property": "piezoelectric response", "method": {"name": "r²SCAN, from the Berry phases and stresses of strained cells, the Born charges and the vibrations at Γ, at 0 K", "program": "dft", "known_error": "In our tests of r²SCAN on three crystals like wurtzite, d₃₃ was 2 to 20% from the measured one, and a soft crystal's coefficients, or those whose electrons' and atoms' parts largely cancel, can be much further off."}, "notes": ["The coefficients are the independent ones of one domain, in Voigt's notation, with x along a and y in the plane of a and b. e is for a held strain, and d for a free crystal. Both change sign in the inverted crystal.", "The values leave out spin–orbit coupling."], "caution": "The crystal's structure or ground state is in some doubt; see the notes after the results.", "values": {"largest_longitudinal_e_C_per_m2": 0.49, "largest_longitudinal_d_pC_per_N": 3.0, "largest_shear_d_pC_per_N": 5.1, "size_of_hydrostatic_d_pC_per_N": 0.4, "largest_longitudinal_g_mV_m_per_N": 14.6, "largest_thickness_coupling_k2_percent": 0.4, "largest_shear_thickness_coupling_k2_percent": 1.0, "largest_clamped_film_e31f_C_per_m2": 0.47, "largest_harvesting_figure_GPa": 1.1, "e_C_per_m2": {"e15": 0.39, "e24": -0.4, "e31": 0.44, "e32": -0.33, "e33": 0.1}, "d_pC_per_N": {"d15": 5.0, "d24": -5.1, "d31": 2.5, "d32": -2.5, "d33": 0.4}, "elastic_constants_GPa": {"C11": 262, "C12": 104, "C13": 116, "C22": 258, "C23": 114, "C33": 252, "C44": 78.8, "C55": 77.5, "C66": 66.5}}, "structure": {"cell": {"a": 4.424, "b": 8.835, "c": 6.245}, "sites": [["Sc", "2a", 0, 0.1246, 0], ["Nb", "2a", 0, 0.6238, 0.0133], ["Ir", "2a", 0, 0.3851, 0.2717], ["Ir", "2a", 0, 0.8622, 0.2421], ["Sb", "2a", 0, 0.1197, 0.4971], ["Sb", "2a", 0, 0.6308, 0.5179]], "relaxed_in": "r²SCAN", "starting_structure": "a calculated one from the Open Quantum Materials Database"}, "ground_state": {"method": "r²SCAN", "program": "dft", "energy_above_hull_meV_per_atom": 0, "magnetic_order": "none"}, "notes_on_the_results": {"notes": ["The longitudinal e is largest in size along (x, y, z) = (0.80, 0.00, 0.60), at +0.49 C/m². Of that, +0.18 comes from the electrons with the atoms held, and +0.31 from the atoms' shifts, which follow the vibration at 183 cm⁻¹ (66% Sb and 34% Ir, by kinetic energy).", "A plate's most nearly longitudinal thickness vibration has a coupling k² of up to 0.4%, with the plate's normal along (x, y, z) = (0.80, 0.00, 0.61). Along it, the static permittivity with the cell held is 22.8, and the stiffness against stretching is 265 GPa. A shear thickness vibration's k² is up to 1.0%, with the normal along b. Its motion is along (x, y, z) = (0.00, 0.00, 1.00), with an e of 0.40 C/m² in size and a stiffness at zero field of 78.8 GPa. The static permittivity along that normal is 23.2.", "In a film that its substrate holds in the plane, the transverse coefficient e₃₁,f, which is the charge on its faces for a stretch in the plane, is up to 0.47 C/m² in size, with the film's normal along (x, y, z) = (0.16, 0.86, 0.49). With that normal, e₃₁,f is +0.47 C/m² for a stretch along (x, y, z) = (0.44, −0.51, 0.74), against +0.32 for one across that. Of the +0.47, +0.20 comes from the electrons with the atoms held, and +0.27 from the atoms' shifts, to which the vibration at 172 cm⁻¹ (55% Sb and 40% Ir, by kinetic energy) gives +0.33. The harvesting figure e₃₁,f²/ε is up to 1.1 GPa, with the normal along (x, y, z) = (0.16, 0.86, 0.49), where the film's relative permittivity is 23.2.", "In size, the largest longitudinal d is 3.0 pC/N, along (x, y, z) = (0.81, 0.00, 0.59). The largest voltage coefficient g of a plate with electrodes on its faces, which is d over the free crystal's permittivity, both along its normal, is 14.6 mV m/N, along (x, y, z) = (0.81, 0.00, 0.59). The largest shear coefficient of any cut is 5.1 pC/N in size, with the field along b, and the shear in a plane that contains the field. The hydrostatic coefficient, which is the polarisation that an equal pressure on all sides gives, is 0.4 pC/N in size. For a field along the polar axis, in whichever sense gives the larger result, the least of the three principal strain coefficients is −2.5 pC/N.", "The remaining notes are on the crystal's structure and ground state.", "Without spin–orbit coupling, a narrow gap in r²SCAN of a compound of Sb, Te, Hg or Tl can be too wide as well as too narrow."]}, "run_times": {"this_property": ["r²SCAN DFPT Γ-point phonons, permittivity and Born charges with their ground state (12 atoms, 96 k-points, further k-points of its own for the field's response): 2.9 min on 16 vCPUs (Intel Xeon).", "r²SCAN single point with Berry-phase polarisation, 7 runs (12 atoms, 192 k-points): 73 s to 1.7 min each on 4 vCPUs (Intel Xeon), summing to 11 min.", "Together these used 88 vCPU-minutes."]}}